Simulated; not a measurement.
{"formula": "MoN", "space_group": "P6_3/mmc", "property": "core-level shift in X-ray photoemission", "of": {"line": "N 1s", "reference": "TiN, in space group 225"}, "method": {"name": "r²SCAN without spin–orbit coupling, with a core electron lifted to the Fermi level on one atom in a supercell of 72 atoms, and the valence electrons relaxed (ΔSCF). Our own script subtracts the reference crystal's result", "program": "VASP 6.6.1", "known_error": "In our tests on 43 lines of metals it missed the measured shifts by 0.3 eV on average, and Pd's and Pt's in intermetallics were about 0.6 too high."}, "notes": ["A positive shift is a higher binding energy than the reference's. The initial-state part is from the level's depth in the ground state, and the screening part is positive where the hole is screened less well than in the reference. Satellites, vibrations and surfaces are left out.", "The level's depth is from the crystal's own cell, and the screening part from two runs of the supercell with the same settings, with the hole and without. There the hole's atom is a species of its own, and the others may have softer PAW files.", "The reference was calculated at its measured structure."], "caution": "The crystal's structure or ground state is in some doubt; see the notes after the results.", "structure": {"cell": {"a": 2.846, "c": 11.392}, "sites": [["Mo", "2a", 0, 0, 0], ["Mo", "2b", 0, 0, 0.25], ["N", "4f", "1/3", "2/3", 0.1302]], "relaxed_in": "r²SCAN", "starting_structure": "a calculated one from the Materials Project"}, "values": {"binding_energy_from_the_fermi_level_eV": 398.14, "binding_energy_shift_eV": 0.97, "initial_state_part_eV": 1.12, "screening_part_eV": -0.15, "counted_from": "the Fermi level", "reference_counted_from": "the Fermi level"}, "ground_state": {"method": "r²SCAN", "program": "our DFT code", "energy_above_hull_meV_per_atom": 47, "magnetic_order": "none"}, "notes_on_the_results": {"notes": ["The remaining notes are on the crystal's structure and ground state.", "Another structure of this formula, a measured one (COD 1532798) in space group P6_3mc, lies 14 meV per atom below the crystal."]}, "run_times": {"this_property": ["VASP, r²SCAN ground state with its core levels, 2 runs: 46 s (2 atoms, 22×22×22 k-mesh) and 60 s (8 atoms, 1,445 k-points) on 16 vCPUs (AMD EPYC).", "VASP, r²SCAN ΔSCF core-level binding energy from a ground state and a core-hole run, 2 runs: 6.1 min (54 atoms, 4×4×4 k-mesh) and 12 min (72 atoms, 48 k-points) on 16 vCPUs.", "Together these used 5.3 vCPU-hours.", "Its runs, timed or not, include those on its reference."]}}